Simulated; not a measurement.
{"formula": "YAg2AsSe4", "space_group": "P2/m", "property": "orbital make-up of the electronic states", "method": {"name": "r²SCAN, with Löwdin's projections of the states", "program": "our DFT code", "known_error": "In our tests on 61 crystals, our DFT code and VASP agreed within 0.05 eV on a centre and 1 point on a share nine times in ten, but another choice of orbitals often changes a share by 10 to 60% of itself, and typically moves a centre by 0.1 eV, or by 0.3 for an early metal's d and 0.7 for a metal's p."}, "notes": ["Our DFT code projects the states on free atoms' orbitals, made orthogonal by Löwdin's method, and our own script averages over energy, so counts and shares are approximate.", "A shell's centre is the mean energy of the middle 80% of its filled states, over all its element's atoms, and its marks are the means around their 10% and 90% points. Its count includes its share of the bonds, so a formally empty shell has one too.", "Energies are from the valence-band top, and states are counted down to −12 eV, or −17 for Y 4d, As 4s, As 4p and Se 4p. A shell may have gaps between its marks, so its centre is a mean and needn't be a level. Weight in a distant band can pull a mark far out, and the centre too.", "The shares of the highest filled and the lowest empty state are means over any states that are degenerate with them. Those within 0.3 eV can differ, since a flatter band nearby can outweigh that state.", "The rest of the states lies in shells that aren't named, such as most elements' outer s, or in no orbital, as between the atoms. Most metals' empty p shells aren't projected on, so their neighbours' counts and shares take in part of that weight.", "The d shell of Y is wide enough to take in part of the neighbours' states, so its weight in the filled states can be too high.", "These states are calculated without spin–orbit coupling, which would split Se 4p.", "The remaining notes are on the crystal's structure and ground state.", "r²SCAN puts Cu's and Ag's filled d levels too high, so such a compound's gap is typically 0.6 to 1.1 eV too narrow, and can close."], "structure": {"cell": {"a": 6.911, "b": 4.034, "c": 6.998, "beta": 110.17}, "sites": [["Ag", "1a", 0, 0, 0], ["Ag", "1f", 0, 0.5, 0.5], ["Y", "1e", 0.5, 0.5, 0], ["As", "1g", 0.5, 0, 0.5], ["Se", "2m", 0.259, 0, 0.7404], ["Se", "2n", 0.2592, 0.5, 0.2618]], "relaxed_in": "r²SCAN", "starting_structure": "a calculated one from the Alexandria database"}, "values": {"filled_shells": {"Ag 4d": {"electrons_per_atom": 9.9, "centre_eV": -3.58, "lower_mark_eV": -4.5, "upper_mark_eV": -1.9}, "Y 4d": {"electrons_per_atom": 1.8, "centre_eV": null, "lower_mark_eV": null, "upper_mark_eV": -1.0}, "As 4s": {"electrons_per_atom": 2.0, "centre_eV": -10.54, "lower_mark_eV": -14.3, "upper_mark_eV": -2.9}, "As 4p": {"electrons_per_atom": 2.6, "centre_eV": null, "lower_mark_eV": null, "upper_mark_eV": -1.8}, "Se 4p": {"electrons_per_atom": 4.7, "centre_eV": -2.91, "lower_mark_eV": -5.1, "upper_mark_eV": -0.8}}, "shares_within_0.3_eV_of_the_valence_band_top_percent": {"Se 4p": 69, "Ag 4d": 15, "As 4s": 8, "Y 4d": 4, "As 4p": 2, "the rest": 2}, "shares_within_0.3_eV_of_the_conduction_band_bottom_percent": {"As 4p": 54, "Se 4p": 11, "Y 4d": 1, "Ag 4d": 1, "the rest": 33}, "shares_of_the_highest_filled_state_percent": {"Se 4p": 75, "Ag 4d": 12, "As 4s": 12, "the rest": 2}, "shares_of_the_lowest_empty_state_percent": {"As 4p": 58, "Se 4p": 4, "Ag 4d": 1, "the rest": 37}}, "ground_state": {"method": "r²SCAN", "program": "our DFT code", "energy_above_hull_meV_per_atom": 80, "magnetic_order": "none"}, "notes_on_the_results": {"notes": ["Part of Y 4d lies far down, among the s bands, which pull its lower mark down to −12.4 eV, and can pull its centre too, which comes out at −3.84 eV, so neither is given as a value.", "Part of As 4p lies far down, among the s bands, which pull its lower mark down to −10.1 eV, and can pull its centre too, which comes out at −4.37 eV, so neither is given as a value."]}, "run_times": {"this_property": ["Our DFT code, r²SCAN single point with density of states (8 atoms, 175 k-points, 1,134-point k-mesh for the density of states): 21 s on 16 vCPUs (AMD EPYC)."]}}